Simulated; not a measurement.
{"material": "amorphous SiO₂/largely crystalline HfO₂ with an oxide layer of 50% Ca and 50% Ga", "family": "dipole layers between amorphous silica and largely crystalline hafnia", "design": {"dopant": "Ca", "codopant": "Ga", "share": 50}, "added_cations_1e14_per_cm2": {"Ca": 3.63, "Ga": 3.63}, "method": "Learned potentials made this structure. NEP89 quenched the two films, and PET-MAD relaxed them, and then, with every mass set to 25 u, melted the middle of the stack at 5000 K, held it at 3200 K for 4.5 ps, cooled it to 1400 K in 9 ps and then to 100 K, and relaxed it. r²SCAN at 500 eV (PAW, Γ point, dipole correction) then relaxed it for up to 12 steps, towards 0.12 eV/Å. Atoms tagged 0 stayed where the potentials put them, and those tagged 2 moved as one body. The undoped stacks' and crystalline oxides' values were calculated beforehand in the DFT code, with the same PAW files. A threshold shift is the vacuum step of a blank, which is the same stack with a layer of HfO₂, less this stack's.", "check_against_measurements": "This method missed its check: for six elements, differences between mean shifts were 0.32 V off, where 0.25 was allowed and predicting no change gives 0.44. That supports a large change's direction, and not its size. The other quantities are unchecked. No measured shift was compared for Ca. No measured shift was compared for Ga.", "limits": "There is no silicon channel, gate metal or fixed charge, and the layer was put at the interface by hand. The potentials have no explicit long-range electrostatics. PET-MAD's energies favour large dipoles more than r²SCAN's do, so it probably exaggerates differences between layers. The slab's free faces can set its gap. The melt's height is fixed by an assumed volume for each oxide, which the added thickness mostly repeats.", "note": "This is one small glass. Its step scatters from glass to glass by 0.6 to 1.2 V, depending on the layer, so only the mean of many is a prediction. A state's shares are as the DFT code divides it among the atoms, and another division would give other shares.", "zero_of_the_shifts": "The blank only adds HfO₂ to HfO₂, which should shift nothing, yet its vacuum step lies 0.26 ± 0.05 V from that of the stack with no layer, for an unknown cause. So the zero of these shifts is unsure by about that much, and those from the blank were mostly more negative than the measured ones.", "threshold_shift_of_all_cells_V": {"mean": -0.454, "standard_error": 0.081, "cells": 127, "mean_from_the_stack_with_no_layer": -0.193}, "r2SCAN": {"vacuum_step_hafnia_less_silica_eV": -1.197, "slab_gap_eV": 3.936, "highest_filled_state_shares": {"O": 0.95, "Si": 0.0, "Hf": 0.01, "Ga": 0.03, "Ca": 0.0}, "lowest_empty_state_shares": {"O": 0.4, "Si": 0.0, "Hf": 0.6, "Ga": 0.0, "Ca": 0.0}, "threshold_shift_V": 0.281, "largest_force_left_eV_per_angstrom": 0.091, "dopants": {"Ca": {"effective_coordination_number": 5.73, "oxygen_bond_angstrom": 2.405, "share_of_its_oxygens_on_Si": 0.38, "share_of_its_oxygens_on_Hf": 0.57}, "Ga": {"effective_coordination_number": 4.07, "oxygen_bond_angstrom": 1.872, "share_of_its_oxygens_on_Si": 0.36, "share_of_its_oxygens_on_Hf": 0.57}}, "Si_O_Si_bridges": 44, "oxygens_on_one_Si": 8, "O_O_bonds": 0}, "structure_from_the_learned_potentials": {"cell_angstrom": [10.5, 10.5, 29.0], "elements": "O O O O O O O O O O Si O O Si O Si O Si Si Si O O Si O Si Si O O O O O O O O O Si Si Si Si O O O O Si Si Si Si O O O O O O Si O Si Si Si O Si Si O O O Si O O O O O O O O O Hf O O Hf O O O O Hf Hf O Hf Hf O O O O O O O Hf Hf Hf O O O Hf O O O O Hf O O O O O Hf Hf O O O O Hf O O O Hf Hf O O Hf Hf O O O Hf O Hf O O Hf Hf O Hf O Hf O O O O O Ga O O O O Ga O Ga Ca O O Ca O Ca Ga Ca", "tags": "111111010110011001101100110001111110100000001100101011010100010101000000212212122222111121121111122112211112221212222211212122112222211111212211111111111111111111", "positions_angstrom": [[1.905, 5.07, 11.946], [3.862, 6.587, 12.827], [9.084, 10.145, 10.85], [1.056, 0.5, 10.373], [9.947, 5.102, 11.162], [8.186, 3.374, 14.514], [4.453, 9.65, 6.961], [0.631, 2.448, 15.985], [8.537, 1.467, 6.512], [8.261, 7.001, 10.967], [3.5, 5.262, 11.937], [7.376, 3.233, 5.199], [0.946, 4.693, 7.201], [3.437, 2.406, 12.812], [6.379, 0.108, 10.82], [6.876, 3.673, 9.123], [5.668, 2.308, 6.724], [4.84, 10.298, 14.089], [1.486, 2.062, 10.514], [7.638, 4.477, 6.24], [7.536, 4.667, 10.182], [6.963, 2.134, 9.554], [7.037, 1.801, 5.984], [3.736, 7.984, 9.02], [1.824, 1.587, 15.278], [10.228, 10.259, 9.751], [4.227, 7.091, 6.613], [0.634, 2.072, 6.792], [2.06, 8.692, 7.094], [7.734, 8.961, 12.589], [4.119, 3.88, 12.561], [3.966, 5.617, 10.415], [8.041, 1.086, 12.847], [0.48, 2.805, 11.6], [8.849, 6.558, 13.556], [10.15, 5.696, 7.225], [7.882, 7.341, 12.55], [1.544, 3.213, 7.53], [5.978, 0.838, 9.371], [6.539, 0.26, 5.607], [0.088, 8.867, 8.927], [5.784, 6.479, 8.59], [7.687, 3.846, 7.738], [4.573, 2.698, 7.85], [5.082, 7.645, 12.493], [4.708, 6.897, 9.725], [0.469, 8.68, 7.345], [9.09, 5.178, 6.1], [5.374, 7.73, 10.907], [5.279, 3.87, 8.765], [6.338, 0.056, 14.662], [10.352, 9.984, 6.569], [2.894, 2.012, 11.329], [7.748, 10.392, 11.791], [9.738, 0.863, 8.699], [0.465, 4.382, 12.129], [5.798, 6.813, 6.982], [8.814, 5.685, 10.2], [4.536, 1.378, 8.806], [9.944, 0.983, 7.099], [3.575, 8.362, 7.431], [6.385, 6.899, 13.079], [6.461, 5.6, 6.153], [3.986, 4.175, 15.52], [6.073, 9.755, 6.824], [4.397, 1.259, 13.436], [9.519, 5.755, 8.718], [6.605, 8.215, 6.672], [3.15, 3.108, 7.189], [6.627, 10.364, 8.24], [1.504, 2.949, 9.118], [10.481, 7.232, 6.828], [4.614, 1.396, 21.983], [9.844, 7.883, 19.736], [1.112, 8.117, 23.373], [1.109, 9.371, 21.79], [4.825, 0.023, 18.149], [6.36, 5.533, 22.273], [3.06, 1.575, 16.361], [1.114, 6.646, 21.985], [6.36, 4.158, 23.743], [8.108, 9.373, 21.79], [9.861, 5.534, 22.273], [4.613, 2.866, 23.375], [6.3, 2.03, 16.412], [1.226, 4.026, 19.691], [9.827, 1.255, 17.485], [9.871, 4.985, 20.006], [8.111, 6.648, 21.983], [8.002, 5.265, 18.175], [4.585, 5.294, 18.103], [1.114, 4.12, 21.793], [6.411, 8.06, 19.824], [6.412, 0.074, 20.161], [2.808, 6.676, 18.391], [0.962, 9.151, 19.569], [2.7, 1.376, 18.543], [2.863, 1.718, 23.8], [2.861, 4.159, 23.751], [2.888, 6.636, 16.262], [8.011, 3.991, 19.678], [9.856, 1.719, 23.8], [2.863, 6.969, 23.801], [6.314, 5.31, 20.114], [1.24, 5.217, 18.082], [6.395, 6.602, 18.368], [1.054, 7.781, 17.892], [6.361, 9.409, 23.748], [8.112, 1.401, 21.974], [4.611, 6.648, 21.981], [2.845, 0.083, 20.068], [9.859, 0.283, 22.274], [4.596, 3.969, 19.681], [6.36, 6.967, 23.8], [9.861, 6.969, 23.799], [4.617, 9.372, 21.788], [4.608, 4.121, 21.792], [2.861, 0.283, 22.273], [2.765, 8.108, 19.834], [6.33, 2.808, 19.849], [1.11, 1.396, 21.99], [4.633, 9.188, 19.662], [4.613, 8.117, 23.373], [9.86, 10.455, 20.076], [2.862, 9.41, 23.742], [8.111, 2.867, 23.369], [6.456, 1.317, 18.474], [1.275, 0.192, 14.769], [8.111, 4.125, 21.787], [6.366, 1.716, 23.798], [8.11, 8.118, 23.374], [9.86, 4.161, 23.744], [6.364, 0.281, 22.272], [2.883, 5.35, 20.105], [1.123, 10.466, 17.892], [9.763, 6.458, 18.03], [8.189, 9.158, 19.604], [2.891, 2.821, 19.996], [1.111, 2.869, 23.377], [4.589, 7.844, 18.119], [2.862, 5.531, 22.278], [9.856, 9.41, 23.745], [8.104, 7.772, 17.907], [9.842, 5.735, 16.135], [8.952, 1.01, 15.75], [6.08, 6.693, 16.292], [4.532, 5.807, 16.101], [4.066, 9.64, 15.331], [0.081, 4.353, 13.694], [2.248, 2.527, 13.95], [7.973, 10.466, 18.026], [8.972, 5.04, 14.599], [4.485, 2.554, 18.179], [4.612, 2.693, 16.311], [6.026, 9.085, 16.424], [0.855, 2.387, 18.612], [8.521, 2.442, 18.494], [9.961, 1.918, 13.768], [4.762, 9.146, 12.938], [1.427, 4.728, 15.726], [7.42, 1.628, 14.864], [2.058, 8.958, 15.976]]}, "structure_after_r2SCAN": {"cell_angstrom": [10.5, 10.5, 29.0], "elements": "O O O O O O O O O O Si O O Si O Si O Si Si Si O O Si O Si Si O O O O O O O O O Si Si Si Si O O O O Si Si Si Si O O O O O O Si O Si Si Si O Si Si O O O Si O O O O O O O O O Hf O O Hf O O O O Hf Hf O Hf Hf O O O O O O O Hf Hf Hf O O O Hf O O O O Hf O O O O O Hf Hf O O O O Hf O O O Hf Hf O O Hf Hf O O O Hf O Hf O O Hf Hf O Hf O Hf O O O O O Ga O O O O Ga O Ga Ca O O Ca O Ca Ga Ca", "tags": "111111010110011001101100110001111110100000001100101011010100010101000000212212122222111121121111122112211112221212222211212122112222211111212211111111111111111111", "positions_angstrom": [[1.933, 5.028, 11.924], [3.886, 6.557, 12.78], [9.069, 10.15, 10.822], [1.061, 0.474, 10.36], [9.975, 5.126, 11.114], [8.09, 3.43, 14.296], [4.453, 9.65, 6.961], [0.609, 2.485, 15.789], [8.537, 1.467, 6.512], [8.258, 7.017, 10.922], [3.521, 5.247, 11.874], [7.376, 3.233, 5.199], [0.946, 4.693, 7.201], [3.462, 2.436, 12.683], [6.347, 0.088, 10.801], [6.876, 3.673, 9.123], [5.668, 2.308, 6.724], [4.799, 10.307, 13.947], [1.475, 2.039, 10.478], [7.638, 4.477, 6.24], [7.537, 4.666, 10.184], [6.966, 2.131, 9.551], [7.037, 1.801, 5.984], [3.736, 7.984, 9.02], [1.796, 1.643, 15.061], [10.225, 10.254, 9.744], [4.227, 7.091, 6.613], [0.634, 2.072, 6.792], [2.06, 8.692, 7.094], [7.736, 8.981, 12.552], [4.203, 3.869, 12.416], [3.924, 5.622, 10.349], [7.985, 1.128, 12.749], [0.462, 2.792, 11.537], [8.882, 6.612, 13.486], [10.15, 5.696, 7.225], [7.885, 7.367, 12.501], [1.544, 3.213, 7.53], [5.978, 0.838, 9.371], [6.539, 0.26, 5.607], [0.088, 8.867, 8.927], [5.784, 6.479, 8.59], [7.687, 3.846, 7.738], [4.573, 2.698, 7.85], [5.09, 7.632, 12.446], [4.701, 6.891, 9.702], [0.469, 8.68, 7.345], [9.09, 5.178, 6.1], [5.414, 7.685, 10.873], [5.279, 3.87, 8.765], [6.306, 0.053, 14.483], [10.352, 9.984, 6.569], [2.908, 2.019, 11.222], [7.724, 10.394, 11.741], [9.738, 0.863, 8.699], [0.478, 4.369, 12.063], [5.798, 6.813, 6.982], [8.81, 5.69, 10.186], [4.536, 1.378, 8.806], [9.944, 0.983, 7.099], [3.575, 8.362, 7.431], [6.398, 6.921, 13.053], [6.461, 5.6, 6.153], [3.954, 4.246, 15.273], [6.073, 9.755, 6.824], [4.388, 1.275, 13.309], [9.519, 5.755, 8.718], [6.605, 8.215, 6.672], [3.15, 3.108, 7.189], [6.627, 10.364, 8.24], [1.504, 2.949, 9.118], [10.481, 7.232, 6.828], [4.576, 1.517, 21.694], [9.811, 7.985, 19.505], [1.074, 8.238, 23.084], [1.071, 9.492, 21.501], [4.814, 0.105, 17.882], [6.322, 5.653, 21.984], [3.037, 1.625, 16.125], [1.076, 6.766, 21.696], [6.322, 4.279, 23.454], [8.07, 9.494, 21.501], [9.823, 5.655, 21.984], [4.575, 2.986, 23.086], [6.255, 2.1, 16.157], [1.196, 4.115, 19.419], [9.797, 1.308, 17.281], [9.833, 5.103, 19.697], [8.073, 6.769, 21.694], [7.941, 5.333, 17.894], [4.546, 5.378, 17.825], [1.076, 4.241, 21.504], [6.37, 8.163, 19.552], [6.38, 0.18, 19.887], [2.772, 6.77, 18.117], [0.922, 9.238, 19.293], [2.655, 1.468, 18.284], [2.825, 1.839, 23.511], [2.823, 4.28, 23.462], [2.854, 6.71, 15.996], [7.968, 4.077, 19.398], [9.819, 1.84, 23.511], [2.825, 7.09, 23.512], [6.273, 5.412, 19.837], [1.245, 5.282, 17.809], [6.361, 6.683, 18.11], [0.994, 7.853, 17.628], [6.323, 9.53, 23.459], [8.074, 1.522, 21.685], [4.574, 6.769, 21.692], [2.818, 0.185, 19.794], [9.821, 0.404, 21.985], [4.557, 4.067, 19.399], [6.322, 7.088, 23.511], [9.823, 7.09, 23.51], [4.579, 9.493, 21.499], [4.57, 4.241, 21.503], [2.823, 0.404, 21.984], [2.715, 8.21, 19.553], [6.287, 2.913, 19.568], [1.072, 1.517, 21.701], [4.589, 9.288, 19.385], [4.575, 8.238, 23.084], [9.822, 10.579, 19.764], [2.824, 9.531, 23.453], [8.073, 2.988, 23.08], [6.427, 1.411, 18.208], [1.238, 0.277, 14.49], [8.073, 4.246, 21.498], [6.328, 1.837, 23.508], [8.072, 8.238, 23.085], [9.822, 4.282, 23.455], [6.326, 0.401, 21.983], [2.85, 5.458, 19.83], [1.102, 10.54, 17.616], [9.727, 6.52, 17.815], [8.146, 9.244, 19.337], [2.856, 2.924, 19.719], [1.073, 2.99, 23.088], [4.548, 7.926, 17.87], [2.824, 5.652, 21.988], [9.818, 9.531, 23.456], [8.08, 7.843, 17.669], [9.822, 5.75, 15.959], [8.918, 1.08, 15.545], [6.045, 6.773, 16.045], [4.503, 5.881, 15.833], [4.005, 9.67, 15.178], [0.044, 4.347, 13.604], [2.254, 2.616, 13.78], [7.921, 10.533, 17.758], [8.916, 5.047, 14.466], [4.444, 2.64, 17.915], [4.569, 2.758, 16.049], [6.017, 9.139, 16.237], [0.797, 2.455, 18.399], [8.478, 2.523, 18.239], [9.92, 1.941, 13.63], [4.716, 9.14, 12.812], [1.416, 4.782, 15.511], [7.374, 1.661, 14.654], [1.954, 8.992, 15.678]]}, "run_times": ["melt and quench of 2 cells with the learned potential PET-MAD, 64 runs (162 atoms): 1,924 to 5,153 s each on 4 vCPUs (AMD EPYC, Intel Xeon).", "r²SCAN relaxation, 127 runs (162 atoms): 104 to 951 s each on 16 vCPUs (AMD EPYC, Intel Xeon).", "HSE06 single point, 4 runs (162 atoms): 453 to 1,264 s each on 16 vCPUs (AMD EPYC, Intel Xeon)."]}